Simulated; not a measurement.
{"series": "Core levels of the products of the adsorption of compounds of Hf on amorphous SiO₂ with 4.1 OH per nm²", "what_changes": "the ligands", "about": "These values are gathered from the members' own records, and the series may have further members that aren't given here. A pair of members is compared in the methods that have both. The methods disagree on it if two put it in opposite orders, each by more than any stated margin, and it's otherwise too close to tell if one is within that margin. Signs are counted likewise. A percentage is null where the mean size is within the margin. Agreement between methods doesn't show that they're right.", "quantities": [{"quantity": "Hf 4f7/2 binding energy from the clean face's vacuum level, in eV", "methods_and_checks": ["Plane-wave PAW DFT in VASP 6.6.1, as the difference of total energies with and without a core hole, corrected on a surface for the hole's periodic images. Each functional takes the same structure, which r²SCAN+rVV10 in our DFT code relaxed, mostly from a learned potential's proposal. Each element's binding energies are tied to one measured line, so the functionals' agreement on their size shows little, and it's their changes between members that test them. The runs have a frozen core, and on our test molecules r²SCAN's 2p shifts of Al, Si, P and S were on average 6 to 7% larger than all-electron PySCF's, by up to 0.6 eV, and some metals' were off by as large a share or more. A small shift whose initial- and final-state parts nearly cancel can be off by a larger one. A member with unlike atoms of an element gives the sort that its note names. Unless the quantity names an element, that atom can be of another element from one member to the next, as the one that binds comes first. Outside metals each face has its own zero, its vacuum level, so a change of binding energy between faces includes that of their potentials, and spectra wouldn't show it as it stands. Members can differ in their site and coverage, and their own records have the known errors."], "members": [{"member": "Hf(OEt)4", "note": "4f7/2 of Hf in C8H20HfO4, bonded to 4 O, and to O of the surface; its sort is unchecked against measurements", "r²SCAN": 21.25, "HSE06": 21.27, "PBEsol": 20.9}, {"member": "HfCp(NMe2)3", "note": "4f7/2 of Hf in C11H24HfN3, bonded to 3 N and 5 C, and to O of the surface; its sort is unchecked against measurements", "r²SCAN": 21.19, "HSE06": 21.15, "PBEsol": 20.86}, {"member": "Hf(OiPr)4", "note": "4f7/2 of Hf in C12H28HfO4, bonded to 4 O, and to O of the surface; its sort is unchecked against measurements", "r²SCAN": 21.29, "HSE06": 21.31, "PBEsol": 20.94}, {"member": "Hf(NEtMe)4", "note": "4f7/2 of Hf in C12H33HfN4, bonded to 4 N, and to 2 O of the surface; its sort is unchecked against measurements", "r²SCAN": 20.27, "HSE06": 20.27, "PBEsol": 19.92}, {"member": "Hf(NEt2)4", "note": "4f7/2 of Hf in C16H41HfN4, bonded to 4 N, and to O of the surface; its sort is unchecked against measurements", "r²SCAN": 20.63, "HSE06": 20.63, "PBEsol": 20.3}], "agreement": {"margin": 0.1, "all methods": {"on_each_member's_sign": {"agree": 5, "disagree": 0}, "on_each_pair's_order": {"agree": 7, "disagree": 0, "too_close_to_tell": 3}}, "HSE06 against r²SCAN": {"on_each_member's_sign": {"agree": 5, "disagree": 0}, "on_each_pair's_order": {"agree": 7, "disagree": 0, "too_close_to_tell": 3}, "mean_difference": 0.0, "mean_absolute_difference_as_percent_of_the_mean_size": 0.1, "mean_absolute_difference_in_changes_between_members_as_percent_of_their_mean_size": 5.3}, "PBEsol against r²SCAN": {"on_each_member's_sign": {"agree": 5, "disagree": 0}, "on_each_pair's_order": {"agree": 7, "disagree": 0, "too_close_to_tell": 3}, "mean_difference": -0.342, "mean_absolute_difference_as_percent_of_the_mean_size": 1.6, "mean_absolute_difference_in_changes_between_members_as_percent_of_their_mean_size": 2.3}}}, {"quantity": "shift of the named atom's line from the free molecule's, in eV", "methods_and_checks": ["Plane-wave PAW DFT in VASP 6.6.1, as the difference of total energies with and without a core hole, corrected on a surface for the hole's periodic images. Each functional takes the same structure, which r²SCAN+rVV10 in our DFT code relaxed, mostly from a learned potential's proposal. Each element's binding energies are tied to one measured line, so the functionals' agreement on their size shows little, and it's their changes between members that test them. The runs have a frozen core, and on our test molecules r²SCAN's 2p shifts of Al, Si, P and S were on average 6 to 7% larger than all-electron PySCF's, by up to 0.6 eV, and some metals' were off by as large a share or more. A small shift whose initial- and final-state parts nearly cancel can be off by a larger one. A member with unlike atoms of an element gives the sort that its note names. Unless the quantity names an element, that atom can be of another element from one member to the next, as the one that binds comes first. Outside metals each face has its own zero, its vacuum level, so a change of binding energy between faces includes that of their potentials, and spectra wouldn't show it as it stands. Members can differ in their site and coverage, and their own records have the known errors."], "members": [{"member": "Hf(OEt)4", "note": "4f7/2 of Hf in C8H20HfO4, bonded to 4 O, and to O of the surface; counted from free Hf(OEt)4's Hf bonded to 4 O; its sort is unchecked against measurements", "r²SCAN": -0.1, "HSE06": -0.1, "PBEsol": -0.13}, {"member": "HfCp(NMe2)3", "note": "4f7/2 of Hf in C11H24HfN3, bonded to 3 N and 5 C, and to O of the surface; counted from free HfCp(NMe2)3's Hf bonded to 3 N and 5 C; its sort is unchecked against measurements", "r²SCAN": 0.75, "HSE06": 0.77, "PBEsol": 0.69}, {"member": "Hf(OiPr)4", "note": "4f7/2 of Hf in C12H28HfO4, bonded to 4 O, and to O of the surface; counted from free Hf(OiPr)4's Hf bonded to 4 O; its sort is unchecked against measurements", "r²SCAN": 0.08, "HSE06": 0.08, "PBEsol": 0.04}, {"member": "Hf(NEtMe)4", "note": "4f7/2 of Hf in C12H33HfN4, bonded to 4 N, and to 2 O of the surface; counted from free Hf(NEtMe)4's Hf bonded to 4 N; its sort is unchecked against measurements", "r²SCAN": 0.13, "HSE06": 0.14, "PBEsol": 0.06}, {"member": "Hf(NEt2)4", "note": "4f7/2 of Hf in C16H41HfN4, bonded to 4 N, and to O of the surface; counted from free Hf(NEt2)4's Hf bonded to 4 N; its sort is unchecked against measurements", "r²SCAN": 0.58, "HSE06": 0.58, "PBEsol": 0.52}], "agreement": {"margin": 0.1, "all methods": {"on_each_member's_sign": {"agree": 2, "disagree": 0, "too_close_to_tell": 3}, "on_each_pair's_order": {"agree": 9, "disagree": 0, "too_close_to_tell": 1}}, "HSE06 against r²SCAN": {"on_each_member's_sign": {"agree": 3, "disagree": 0, "too_close_to_tell": 2}, "on_each_pair's_order": {"agree": 9, "disagree": 0, "too_close_to_tell": 1}, "mean_difference": 0.006, "mean_absolute_difference_as_percent_of_the_mean_size": 1.8, "mean_absolute_difference_in_changes_between_members_as_percent_of_their_mean_size": 2.3}, "PBEsol against r²SCAN": {"on_each_member's_sign": {"agree": 2, "disagree": 0, "too_close_to_tell": 3}, "on_each_pair's_order": {"agree": 9, "disagree": 0, "too_close_to_tell": 1}, "mean_difference": -0.052, "mean_absolute_difference_as_percent_of_the_mean_size": 15.9, "mean_absolute_difference_in_changes_between_members_as_percent_of_their_mean_size": 4.5}}}, {"quantity": "O 1s binding energy from the clean face's vacuum level, in eV", "methods_and_checks": ["Plane-wave PAW DFT in VASP 6.6.1, as the difference of total energies with and without a core hole, corrected on a surface for the hole's periodic images. Each functional takes the same structure, which r²SCAN+rVV10 in our DFT code relaxed, mostly from a learned potential's proposal. Each element's binding energies are tied to one measured line, so the functionals' agreement on their size shows little, and it's their changes between members that test them. The runs have a frozen core, and on our test molecules r²SCAN's 2p shifts of Al, Si, P and S were on average 6 to 7% larger than all-electron PySCF's, by up to 0.6 eV, and some metals' were off by as large a share or more. A small shift whose initial- and final-state parts nearly cancel can be off by a larger one. A member with unlike atoms of an element gives the sort that its note names. Unless the quantity names an element, that atom can be of another element from one member to the next, as the one that binds comes first. Outside metals each face has its own zero, its vacuum level, so a change of binding energy between faces includes that of their potentials, and spectra wouldn't show it as it stands. Members can differ in their site and coverage, and their own records have the known errors."], "members": [{"member": "Hf(OEt)4", "note": "1s of O in C8H20HfO4, bonded to C and Hf, and to Si of the surface; its sort is unchecked against measurements", "r²SCAN": 538.32, "HSE06": 538.33, "PBEsol": 538.35}, {"member": "Hf(OiPr)4", "note": "1s of O in C12H28HfO4, bonded to C and Hf, and to Si of the surface; its sort is unchecked against measurements", "r²SCAN": 538.06, "HSE06": 538.07, "PBEsol": 538.11}], "agreement": {"margin": 0.1, "all methods": {"on_each_member's_sign": {"agree": 2, "disagree": 0}, "on_each_pair's_order": {"agree": 1, "disagree": 0}}, "HSE06 against r²SCAN": {"on_each_member's_sign": {"agree": 2, "disagree": 0}, "on_each_pair's_order": {"agree": 1, "disagree": 0}, "mean_difference": 0.01, "mean_absolute_difference_as_percent_of_the_mean_size": 0.0, "mean_absolute_difference_in_changes_between_members_as_percent_of_their_mean_size": 0.0}, "PBEsol against r²SCAN": {"on_each_member's_sign": {"agree": 2, "disagree": 0}, "on_each_pair's_order": {"agree": 1, "disagree": 0}, "mean_difference": 0.04, "mean_absolute_difference_as_percent_of_the_mean_size": 0.0, "mean_absolute_difference_in_changes_between_members_as_percent_of_their_mean_size": 7.7}}}, {"quantity": "C 1s binding energy from the clean face's vacuum level, in eV", "methods_and_checks": ["Plane-wave PAW DFT in VASP 6.6.1, as the difference of total energies with and without a core hole, corrected on a surface for the hole's periodic images. Each functional takes the same structure, which r²SCAN+rVV10 in our DFT code relaxed, mostly from a learned potential's proposal. Each element's binding energies are tied to one measured line, so the functionals' agreement on their size shows little, and it's their changes between members that test them. The runs have a frozen core, and on our test molecules r²SCAN's 2p shifts of Al, Si, P and S were on average 6 to 7% larger than all-electron PySCF's, by up to 0.6 eV, and some metals' were off by as large a share or more. A small shift whose initial- and final-state parts nearly cancel can be off by a larger one. A member with unlike atoms of an element gives the sort that its note names. Unless the quantity names an element, that atom can be of another element from one member to the next, as the one that binds comes first. Outside metals each face has its own zero, its vacuum level, so a change of binding energy between faces includes that of their potentials, and spectra wouldn't show it as it stands. Members can differ in their site and coverage, and their own records have the known errors."], "members": [{"member": "Hf(OEt)4", "note": "1s of C in C8H20HfO4, bonded to 2 H, O and C; the mean of 3 at 291.37 and 1 at 292.20 in r²SCAN; its sort is unchecked against measurements", "r²SCAN": 291.58, "HSE06": 291.62, "PBEsol": 291.55}, {"member": "HfCp(NMe2)3", "note": "1s of C in C11H24HfN3, bonded to 3 H and N; its sort is unchecked against measurements", "r²SCAN": 290.43, "HSE06": 290.44, "PBEsol": 290.39}, {"member": "Hf(OiPr)4", "note": "1s of C in C12H28HfO4, bonded to H, O and 2 C; the mean of 3 at 291.69 and 1 at 292.14 in r²SCAN; its sort is unchecked against measurements", "r²SCAN": 291.81, "HSE06": 291.87, "PBEsol": 291.81}, {"member": "Hf(NEtMe)4", "note": "1s of C in C12H33HfN4, bonded to 3 H and N; the mean of 3 at 290.02 and 1 at 290.65 in r²SCAN; its sort is unchecked against measurements", "r²SCAN": 290.18, "HSE06": 290.2, "PBEsol": 290.13}, {"member": "Hf(NEt2)4", "note": "1s of C in C16H41HfN4, bonded to 2 H, N and C; the mean of 5 at 290.61 and 3 at 291.50 in r²SCAN; its sort is unchecked against measurements", "r²SCAN": 290.95, "HSE06": 290.99, "PBEsol": 290.94}], "agreement": {"margin": 0.1, "all methods": {"on_each_member's_sign": {"agree": 5, "disagree": 0}, "on_each_pair's_order": {"agree": 10, "disagree": 0}}, "HSE06 against r²SCAN": {"on_each_member's_sign": {"agree": 5, "disagree": 0}, "on_each_pair's_order": {"agree": 10, "disagree": 0}, "mean_difference": 0.034, "mean_absolute_difference_as_percent_of_the_mean_size": 0.0, "mean_absolute_difference_in_changes_between_members_as_percent_of_their_mean_size": 2.7}, "PBEsol against r²SCAN": {"on_each_member's_sign": {"agree": 5, "disagree": 0}, "on_each_pair's_order": {"agree": 10, "disagree": 0}, "mean_difference": -0.026, "mean_absolute_difference_as_percent_of_the_mean_size": 0.0, "mean_absolute_difference_in_changes_between_members_as_percent_of_their_mean_size": 2.9}}}, {"quantity": "shift from the substrate's own line, of a surface atom that the species has changed, in eV", "methods_and_checks": ["Plane-wave PAW DFT in VASP 6.6.1, as the difference of total energies with and without a core hole, corrected on a surface for the hole's periodic images. Each functional takes the same structure, which r²SCAN+rVV10 in our DFT code relaxed, mostly from a learned potential's proposal. Each element's binding energies are tied to one measured line, so the functionals' agreement on their size shows little, and it's their changes between members that test them. The runs have a frozen core, and on our test molecules r²SCAN's 2p shifts of Al, Si, P and S were on average 6 to 7% larger than all-electron PySCF's, by up to 0.6 eV, and some metals' were off by as large a share or more. A small shift whose initial- and final-state parts nearly cancel can be off by a larger one. A member with unlike atoms of an element gives the sort that its note names. Unless the quantity names an element, that atom can be of another element from one member to the next, as the one that binds comes first. Outside metals each face has its own zero, its vacuum level, so a change of binding energy between faces includes that of their potentials, and spectra wouldn't show it as it stands. Members can differ in their site and coverage, and their own records have the known errors."], "members": [{"member": "Hf(OEt)4", "note": "2p3/2 of surface Si bonded to 3 O, and to O of the species; its sort is unchecked against measurements", "r²SCAN": -0.03, "HSE06": -0.02, "PBEsol": -0.02}, {"member": "HfCp(NMe2)3", "note": "1s of surface O bonded to Si, and to Hf of the species; its sort is unchecked against measurements", "r²SCAN": -1.91, "HSE06": -1.91, "PBEsol": -1.83}, {"member": "Hf(OiPr)4", "note": "2p3/2 of surface Si bonded to 3 O, and to O of the species; its sort is unchecked against measurements", "r²SCAN": -0.06, "HSE06": -0.05, "PBEsol": -0.04}, {"member": "Hf(NEtMe)4", "note": "1s of surface O bonded to Si, and to Hf of the species; its sort is unchecked against measurements", "r²SCAN": -1.87, "HSE06": -1.86, "PBEsol": -1.77}, {"member": "Hf(NEt2)4", "note": "1s of surface O bonded to Si, and to Hf of the species; its sort is unchecked against measurements", "r²SCAN": -1.92, "HSE06": -1.89, "PBEsol": -1.78}], "agreement": {"margin": 0.1, "all methods": {"on_each_member's_sign": {"agree": 3, "disagree": 0, "too_close_to_tell": 2}, "on_each_pair's_order": {"agree": 6, "disagree": 0, "too_close_to_tell": 4}}, "HSE06 against r²SCAN": {"on_each_member's_sign": {"agree": 3, "disagree": 0, "too_close_to_tell": 2}, "on_each_pair's_order": {"agree": 6, "disagree": 0, "too_close_to_tell": 4}, "mean_difference": 0.012, "mean_absolute_difference_as_percent_of_the_mean_size": 1.0, "mean_absolute_difference_in_changes_between_members_as_percent_of_their_mean_size": 1.1}, "PBEsol against r²SCAN": {"on_each_member's_sign": {"agree": 3, "disagree": 0, "too_close_to_tell": 2}, "on_each_pair's_order": {"agree": 6, "disagree": 0, "too_close_to_tell": 4}, "mean_difference": 0.07, "mean_absolute_difference_as_percent_of_the_mean_size": 6.0, "mean_absolute_difference_in_changes_between_members_as_percent_of_their_mean_size": 6.0}}}, {"quantity": "N 1s binding energy from the clean face's vacuum level, in eV", "methods_and_checks": ["Plane-wave PAW DFT in VASP 6.6.1, as the difference of total energies with and without a core hole, corrected on a surface for the hole's periodic images. Each functional takes the same structure, which r²SCAN+rVV10 in our DFT code relaxed, mostly from a learned potential's proposal. Each element's binding energies are tied to one measured line, so the functionals' agreement on their size shows little, and it's their changes between members that test them. The runs have a frozen core, and on our test molecules r²SCAN's 2p shifts of Al, Si, P and S were on average 6 to 7% larger than all-electron PySCF's, by up to 0.6 eV, and some metals' were off by as large a share or more. A small shift whose initial- and final-state parts nearly cancel can be off by a larger one. A member with unlike atoms of an element gives the sort that its note names. Unless the quantity names an element, that atom can be of another element from one member to the next, as the one that binds comes first. Outside metals each face has its own zero, its vacuum level, so a change of binding energy between faces includes that of their potentials, and spectra wouldn't show it as it stands. Members can differ in their site and coverage, and their own records have the known errors."], "members": [{"member": "HfCp(NMe2)3", "note": "1s of N in C11H24HfN3, bonded to H, 2 C and Hf; its sort is unchecked against measurements", "r²SCAN": 405.05, "HSE06": 405.11, "PBEsol": 405.07}, {"member": "Hf(NEtMe)4", "note": "1s of N in C12H33HfN4, bonded to H, 2 C and Hf; its sort is unchecked against measurements", "r²SCAN": 404.7, "HSE06": 404.76, "PBEsol": 404.71}, {"member": "Hf(NEt2)4", "note": "1s of N in C16H41HfN4, bonded to 2 C and Hf; the mean of 2 at 402.39 and 1 at 402.86 in r²SCAN; its sort is unchecked against measurements", "r²SCAN": 402.55, "HSE06": 402.59, "PBEsol": 402.72}], "agreement": {"margin": 0.1, "all methods": {"on_each_member's_sign": {"agree": 3, "disagree": 0}, "on_each_pair's_order": {"agree": 3, "disagree": 0}}, "HSE06 against r²SCAN": {"on_each_member's_sign": {"agree": 3, "disagree": 0}, "on_each_pair's_order": {"agree": 3, "disagree": 0}, "mean_difference": 0.0533, "mean_absolute_difference_as_percent_of_the_mean_size": 0.0, "mean_absolute_difference_in_changes_between_members_as_percent_of_their_mean_size": 0.8}, "PBEsol against r²SCAN": {"on_each_member's_sign": {"agree": 3, "disagree": 0}, "on_each_pair's_order": {"agree": 3, "disagree": 0}, "mean_difference": 0.0667, "mean_absolute_difference_as_percent_of_the_mean_size": 0.0, "mean_absolute_difference_in_changes_between_members_as_percent_of_their_mean_size": 6.4}}}]}